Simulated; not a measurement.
{"subject": "Segregation of F as an interstitial to the Σ3 (111)[1-10] symmetric tilt boundary of RuAl (CsCl type)", "series": ["Guests as interstitials at the Σ3 (111)[1-10] symmetric tilt boundary of RuAl (CsCl type), in which the guest changes", "F as an interstitial at the grain boundaries of RuAl (CsCl type), in which the boundary changes"], "method": "Plane-wave PAW r²SCAN, at a cutoff of 570 eV, with no spin–orbit coupling, zero-point energy or entropy. The periodic cell has 112 sites and one guest for every 0.62 nm² of the boundary, 8.4 Å from its images. Its size is fixed, and its second boundary, whose atoms are held, is 12.5 Å away. The learned potential PET-MAD proposed forms at the boundary from 49 starts. r²SCAN relaxed 2 of those forms, mostly the likeliest to be lowest. The perfect crystal, in a cell of 128 sites, was searched likewise. The potential also started the guest on the host's sites, with that atom pushed into a hole or onto the face, and in further holes. Forms that DFT found lower from those are included. Throughout, the perfect crystal included, the guest is an added atom. It may prefer another sort of site, which isn't compared here. A guest beside a vacancy wasn't tried, and a large one may lie lower there. Relaxations ran to 0.015 eV/Å, looser than the program's default, on 6 k-points with a Gaussian smearing of 0.25 eV. Each energy is a single point on 39 k-points, at a smearing of 0.15 eV, with a search for lower electronic states, extrapolated to no smearing. In those the program solves a few k-points and interpolates to the rest, which isn't its default, and the search's trials take a coarser mesh. The other cells' meshes are about as dense. The other methods are such single points on r²SCAN's lowest structures, scaled to their own volume of RuAl: PBEsol (510 eV, lengths × 0.9975) and RPBE (510 eV, lengths × 1.0131). Neighbours are an element's atoms up to 1.25 times as far as its nearest. A segregation energy is a form's energy less that of the guest's lowest form in the perfect crystal, so a negative one means that the boundary binds it. Whether the guest would dissolve or precipitate isn't tested.", "known_errors": "In our tests on 6 cases in conducting compounds, twice the area moved the lowest segregation energy by 0.03 eV on average (3% of the mean size, and at most 0.05 eV), and the change in the work of separation by 0.02 eV on average (2% of the mean size, and at most 0.03 eV). Harder searches on other potentials found a form over 0.05 eV lower, in the bulk or at the boundary, in 1 of 20 random cases, and on the faces in 1 of 20. The wider cells were of NiAl, RuAl and TiN, the searches were in those, ZrN and TaN, and neither had a silicide or an antisite. An added guest in a conducting compound has many forms. ", "lab_check": "Too few measurements could be compared to pass or fail our segregation energies in conducting compounds. Against the only one, a loosely measured free energy in NiAl, r²SCAN bound the guest too strongly, by 438% of the measured size.", "clean_boundary": {"method": "r²SCAN", "crystal": "CsCl type", "sigma": 3, "disorientation_deg": 60.0, "energy_J_m2": 1.557, "excess_volume_A": 0.43, "work_of_separation_J_m2": 4.41, "roomiest_hole_radius_A": 2.08, "roomiest_hole_radius_in_the_bulk_A": 1.67, "repeat_in_coincidence_cells": 1, "found_by": "A search of 1,140 trials on interatomic potentials, ranked by the learned PET-MAD, varied the grains' slide, the boundary's number of atoms and its repeat, at the crystal's composition. r²SCAN relaxed the lowest candidates, and this is the lowest of those that ended soundly, or the simplest that ties with it."}, "in_the_perfect_crystal": [{"form": "interstitial", "r²SCAN": {"nearest_site_of_the_clean_cell_A": 1.64, "guest_to_neighbours_A": {"Al": [1.89, 1.89], "Ru": [2.11, 2.12]}, "guest_Voronoi_volume_A3": 10.1, "largest_move_of_the_host_A": 0.47, "guest_Bader_charge_e": -0.96}}], "at_the_boundary": [{"form": "interstitial, on the plane", "such_places_per_nm2": 6.49, "r²SCAN": {"nearest_site_of_the_clean_cell_A": 1.96, "guest_to_neighbours_A": {"Al": [1.99, 2.0], "Ru": [2.74, 2.74, 2.74, 2.75, 2.76, 2.76]}, "guest_Voronoi_volume_A3": 11.3, "largest_move_of_the_host_A": 0.11, "guest_Bader_charge_e": -0.97, "segregation_energy_eV": -2.42}}, {"form": "near a site of Ru, whose atom it has pushed into a hole, 0.6 Å from the plane", "such_places_per_nm2": 12.98, "r²SCAN": {"site_without_the_guest": {"neighbours": "4 Ru at a mean 2.70 Å and 7 Al at a mean 2.63 Å", "Voronoi_volume_A3": 13.6}, "guest_to_the_pushed_atom_A": 3.41, "guest_off_that_site_A": 1.26, "guest_to_neighbours_A": {"Al": [1.88, 2.0], "Ru": [2.21, 2.74]}, "guest_Voronoi_volume_A3": 14.5, "largest_move_of_the_host_but_for_the_pushed_atom_A": 0.42, "guest_Bader_charge_e": -0.97, "segregation_energy_eV": -1.75}}], "lowest_form": {"segregation_energy_eV": {"r²SCAN": -2.42, "PBEsol": -2.63, "RPBE": -2.44}, "agreement": "The methods agree on the sign. In r²SCAN, PBEsol and RPBE the boundary binds the guest. They span 0.21 eV, or 8% of the largest."}, "cohesion": {"method": "The cell is parted at a weak cut, though not the weakest, by 13 Å of vacuum, with a dipole correction, and relaxed. The change in the work of separation is the guest's energy on the faces less that in its lowest form at the boundary (Rice and Wang's measure), so a positive one strengthens it and a negative one embrittles it. This is ideal brittle parting, with no plasticity, and it matters only as far as the guest gathers there. r²SCAN relaxed 4 of the potential's forms on the faces.", "lab_check": "Too few measurements could be compared to pass or fail our changes to cohesion in conducting compounds. r²SCAN had the right sign for 0 of 2 guests that mechanical tests find to strengthen NiAl's boundaries, or for 2 of 2 with the guest left where the cut finds it. No other compound was checked.", "doubts": ["Some of these results are doubtful; see the notes after them."], "with_the_guest_in_its_lowest_form_on_or_just_under_either_face": {"form": "added, 1.6 Å beyond the outermost plane of a face", "r²SCAN": {"guest_to_neighbours_A": {"Al": [1.66]}, "largest_move_of_the_host_A": 0.13, "guest_Bader_charge_e": -0.9, "change_in_work_function_eV": 0.88, "segregation_energy_eV": -5.39}, "change_in_work_of_separation_eV_per_guest": {"r²SCAN": -2.97, "PBEsol": -2.78, "RPBE": -3.05}, "at_this_coverage": {"r²SCAN": {"J_m2": -0.77, "percent_of_the_clean_work": -17.5}}, "agreement": "The methods agree on the sign. In r²SCAN, PBEsol and RPBE it lowers the work of this parting, which may not be the easiest. They span 0.27 eV, or 9% of the largest."}, "with_the_guest_left_where_that_cut_finds_it": {"form": "added, 1.3 Å beyond the outermost plane of a face that ends in Al", "r²SCAN": {"guest_to_neighbours_A": {"Al": [1.71], "Ru": [2.35]}, "largest_move_of_the_host_A": 0.23, "guest_Bader_charge_e": -0.88, "change_in_work_function_eV": 0.25, "segregation_energy_eV": -5.3}, "change_in_work_of_separation_eV_per_guest": {"r²SCAN": -2.88, "PBEsol": -2.67, "RPBE": -2.82}, "at_this_coverage": {"r²SCAN": {"J_m2": -0.75, "percent_of_the_clean_work": -17.0}}, "agreement": "The methods agree on the sign. In r²SCAN, PBEsol and RPBE it lowers the work of this parting, which isn't the easiest. They span 0.21 eV, or 7% of the largest."}, "notes_on_the_results": {"doubts": ["Relaxed again without the guest, the host of the lowest form on the faces ends in another form, 0.12 eV below the clean parted cell in r²SCAN. The guest's energies there count from that host. If it takes that form only once the guest has gone, they're too high by as much.", "In r²SCAN and RPBE, on the faces, the cell without the guest is magnetic, which may be an artefact.", "In r²SCAN, PBEsol and RPBE, on the faces, the cell without the guest is magnetic, and the guest can change its moments.", "So its faces are metastable, and the value of a guest that disturbs them is unsure by up to about 0.8 eV."]}}, "structure": {"about": "The lowest form at the boundary, relaxed in r²SCAN, in Å, from the guest outwards. The boundary is normal to z.", "cell": [[8.437, 0.0, 0.0], [4.219, 7.307, 0.0], [0.0, 0.0, 24.968]], "atoms": "F 0.00 0.00 0.00; Al 0.00 0.01 -1.99; Al 0.00 0.01 2.00; Al 0.00 -2.54 0.00; Al -2.20 1.29 0.00; Al 2.20 1.29 0.00; Ru 2.15 -1.23 1.17; Ru -2.15 -1.23 -1.17; Ru 2.16 -1.23 -1.17; Ru -2.16 -1.23 1.17; Ru 0.00 2.50 -1.17; Ru 0.00 2.50 1.17; Ru 0.00 -2.40 -2.62; Ru 0.00 -2.40 2.63; Ru -2.09 1.22 -2.62; Ru 2.09 1.22 -2.62; Ru 2.09 1.22 2.63; Ru -2.09 1.22 2.63; Al -2.10 -1.20 -3.76; Al 2.11 -1.20 -3.76; Al 2.11 -1.20 3.76; Al -2.11 -1.20 3.76; Al 0.00 2.44 -3.76; Al 0.00 2.44 3.76; Ru 0.00 0.01 -4.52; Ru 0.00 0.01 4.52; Al -2.09 -3.65 -1.97; Al 2.10 -3.65 -1.97; Al 2.10 -3.65 1.97; Al -2.10 -3.65 1.97; Al 4.22 0.03 1.97; Al 4.22 0.03 -1.97; Al -4.22 -2.42 0.00; Ru 4.22 2.45 1.18; Ru 4.22 2.45 -1.17; Ru -4.22 -2.42 -2.61; Ru -4.22 -2.42 2.61; Al 0.00 -2.43 -5.37; Al 0.00 -2.43 5.37; Al -2.11 1.23 -5.37; Al 2.11 1.23 -5.37; Al 2.11 1.23 5.37; Al -2.11 1.23 5.37; Ru -2.11 -3.64 -4.49; Al 4.22 2.45 -3.75; Ru 2.11 -3.64 -4.49; Al 4.22 2.45 3.76; Ru 2.11 -3.64 4.50; Ru -2.11 -3.64 4.50; Ru 4.22 0.01 -4.49; Ru 4.22 0.01 4.50; Ru -2.11 -1.21 -6.25; Ru 2.11 -1.21 -6.25; Ru 2.11 -1.21 6.25; Ru -2.11 -1.21 6.25; Ru 0.00 2.45 -6.25; Ru 0.00 2.45 6.25; Al 0.00 0.01 -7.13; Al 0.00 0.01 7.14; Al -4.22 -2.42 -5.36; Al -4.22 -2.42 5.36; Ru 4.22 2.45 -6.25; Ru 4.22 2.45 6.25; Al -2.11 -3.64 -7.12; Al 2.11 -3.64 -7.12; Al 2.11 -3.64 7.13; Al -2.11 -3.64 7.13; Al 4.22 0.01 -7.12; Al 4.22 0.01 7.13; Ru 0.00 -2.43 -8.00; Ru 0.00 -2.43 8.00; Ru -2.11 1.23 -8.00; Ru 2.11 1.23 -8.00; Ru 2.11 1.23 8.00; Ru -2.11 1.23 8.00; Al -2.11 -1.21 -8.73; Al 2.11 -1.21 -8.73; Al 2.11 -1.21 8.74; Al -2.11 -1.21 8.74; Al 0.00 2.45 -8.73; Al 0.00 2.45 8.74; Ru -4.22 -2.43 -7.99; Ru -4.22 -2.43 8.00; Ru 0.00 0.01 -9.87; Ru 0.00 0.01 9.87; Al 4.22 2.45 -8.73; Al 4.22 2.45 8.74; Ru -2.11 -3.64 -9.87; Ru 2.11 -3.64 -9.87; Ru 2.11 -3.64 9.87; Ru -2.11 -3.64 9.87; Ru 4.22 0.01 -9.87; Ru 4.22 0.01 9.87; Al 0.00 -2.42 -10.52; Al 0.00 -2.42 10.53; Al 2.11 1.23 -10.52; Al -2.11 1.23 -10.52; Al 2.11 1.23 10.53; Al -2.11 1.23 10.53; Ru 2.11 -1.21 -11.32; Ru -2.11 -1.21 -11.32; Ru 2.11 -1.21 11.33; Ru -2.11 -1.21 11.33; Ru 0.00 2.45 -11.32; Ru 0.00 2.45 11.33; Al -4.22 -2.42 -10.52; Al -4.22 -2.42 10.53; Ru 4.22 2.45 -11.32; Ru 4.22 2.45 11.33; Al 0.00 0.01 -12.48; Al -2.11 -3.64 -12.48; Al 2.11 -3.64 -12.48; Al 4.22 0.01 -12.48"}, "run_times": ["relaxations with the learned potential PET-MAD, which propose the guest's sites, 4 runs (112 to 128 atoms): 121 to 259 s each on 16 vCPUs (AMD EPYC, Intel Xeon).", "r²SCAN relaxation, 15 runs (112 to 129 atoms): 159 to 689 s each on 8 vCPUs (AMD EPYC, Intel Xeon).", "r²SCAN single point, with a search for lower electronic states, in the DFT code, 3 runs (112 to 128 atoms): 35 to 122 s each on one H100.", "r²SCAN single point, with a search for lower electronic states, in the DFT code, 3 runs (112 to 129 atoms): 74 to 106 s each on one H200.", "PBEsol stresses of the perfect crystal, for its lattice, in the DFT code (2 atoms): 5 s on 16 vCPUs (AMD EPYC).", "PBEsol single point, with a search for lower electronic states, in the DFT code, 6 runs (112 to 129 atoms): 20 to 56 s each on one H200.", "RPBE stresses of the perfect crystal, for its lattice, in the DFT code (2 atoms): 5 s on 16 vCPUs (AMD EPYC).", "RPBE single point, with a search for lower electronic states, in the DFT code, 4 runs (112 to 129 atoms): 22 to 60 s each on one H100.", "r²SCAN single point, with a search for lower electronic states, in the DFT code, 3 runs (112 to 113 atoms): 439 to 1,393 s each on 16 vCPUs (AMD EPYC, Intel Xeon).", "RPBE single point, with a search for lower electronic states, in the DFT code, 4 runs (112 to 113 atoms): 19 to 84 s each on one H200.", "r²SCAN relaxation (112 atoms): 29 s on one H200.", "r²SCAN relaxation, 3 runs (113 atoms): 589 to 1,586 s each on 16 vCPUs (AMD EPYC).", "r²SCAN relaxation, 2 runs (112 to 113 atoms): 27 to 72 s each on one H100.", "PBEsol single point, with a search for lower electronic states, in the DFT code, 2 runs (112 to 113 atoms): 39 to 54 s each on one H100."]}